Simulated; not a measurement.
{"formula": "CaMg2(SO4)3", "space_group": "P6_3/m", "property": "point defect", "of": {"defect": "Mg vacancy"}, "method": {"name": "r²SCAN supercell at one k-point, searched from several starting structures in PBEsol, corrected for its size, and set against HSE06's band edges", "program": "VASP 6.6.1, with our DFT code for the band edges and the permittivity, and pydefect 0.10.1 for the correction"}, "notes": ["Charges from +4 to −2 were calculated, in a supercell of 108 atoms whose images lie 11.1 Å apart. There, at one mean-value k-point, away from Γ, VASP relaxed 50 defect structures with PBEsol, and then, with r²SCAN, the best at each charge that the defect held. A relaxation stops, often at its first step in the second functional, once it is predicted to gain under 4 meV more in the first or 8 meV in the second, and that gain is counted. One that runs out of steps may have up to 50 meV left. The size correction (after Kumagai and Oba) uses a static permittivity of 5.8 to 6.7 by axis.", "Only the nearest neighbours are listed, so longer bonds may be left out.", "The remaining notes are on the crystal's structure and ground state.", "The gap in r²SCAN is typically 20 to 30% too narrow, by our tests."], "caution": "Some of these results are doubtful; see the notes after them.", "structure": {"cell": {"a": 8.323, "c": 7.381}, "sites": [["Ca", "2b", 0, 0, 0], ["Mg", "4f", "1/3", "2/3", 0.0484], ["S", "6h", 0.3624, 0.033, 0.25], ["O", "6h", 0.0441, 0.203, 0.25], ["O", "6h", 0.1254, 0.5235, 0.25], ["O", "12i", 0.1442, 0.7052, 0.5854]], "relaxed_in": "r²SCAN", "starting_structure": "a calculated one from the Materials Project"}, "values": {"stable_charges": null, "transition_levels": null, "formation_energy_with_fermi_level_at_valence_band_top_eV": null, "formation_energy_with_fermi_level_in_mid_gap_eV": null}, "ground_state": {"method": "r²SCAN", "program": "our DFT code", "energy_above_hull_meV_per_atom": 6, "magnetic_order": "none"}, "notes_on_the_results": {"notes": ["The band edges are HSE06's, by our DFT code, 7.8 eV apart. Aligned by the mean electrostatic potential, HSE06's valence-band top lies 0.85 eV below r²SCAN's, and its conduction-band bottom 0.38 eV above r²SCAN's, whose gap is 6.61 eV with the supercell's settings. Unless it is said below, a deep level stays put while those edges move, so its depth changes by that edge's shift.", "The defect's levels aren't settled, since at a charge of +2, +1 and 0 a run didn't finish or didn't settle, and at a charge of +4 the whole cell rearranged.", "The study goes on without counting those runs of the defect, so none of the numbers below is settled. Started from the distortion around one of the defect's states, the perfect supercell falls by 0.30 eV in PBEsol, and each state's energy may hold a gain of that kind. As the Fermi level rises through the gap, the defect's charge goes from +2 to 0, then −1, then −2. (+2/0) lies 0.56 eV above the valence-band top and 7.28 eV below the conduction-band bottom. It takes more than one electron at once (negative U), and there the charge +1 lies 0.40 eV higher. (0/−1) lies 1.38 eV above the valence-band top and 6.46 eV below the conduction-band bottom. (−1/−2) lies 1.82 eV above the valence-band top and 6.02 eV below the conduction-band bottom.", "At a charge of −2, its 6 nearest O (at first 2.02 to 2.14 Å away) move by 0.3 to 0.5 Å outwards. At a charge of −1, with one unpaired electron and 48% of the atoms' spin on three O, its 6 nearest O (at first 2.02 to 2.14 Å away) move by up to 0.6 Å outwards and 0.1 Å inwards. At a charge of 0, one O atom nearby moves 1.2 Å towards the site, and then has 1 S at 1.43 Å, while 4 other O atoms move 0.6 to 1.2 Å, and two O have formed a bond of 1.46 Å. At a charge of +2, one O atom nearby moves 1.8 Å, and then has 2 O at 1.40 to 1.52 Å.", "Formation energy, not settled: −0.73 eV with the Fermi level in mid-gap (2.80 eV at the valence-band top and −8.57 eV at the conduction-band bottom), under the conditions of growth that favour the defect most, with a chemical potential, counted from the element at 0 K, of −6.45 eV for Mg, in equilibrium with O₂ gas at 1000 K and 1 bar, solid MgSO₄ from the Materials Project and solid MgS₂O₇ from the Materials Project. Under the conditions that favour it least, it costs 2.76 eV more. Where the energy is below zero, the defect would form until it had moved the Fermi level. These energies put the crystal 6 meV per atom above its competing phases of other formulas, which is within the functional's error, so it is taken as level with them, which narrows the chemical potentials' range or fixes them.", "At a charge of −1 the defect can capture an electron from the conduction-band bottom, which frees 6.02 eV. Its luminescence isn't settled, since its levels aren't, so these numbers are only for information. The atoms then move, by 12.5 amu^½ Å in mass-weighted distance, and give 1.03 eV to phonons, so the emission peaks at 5.00 eV. Of that relaxation, 0.59 eV is the correction for the cell's size, mostly for the ions' polarisation beyond it. The motion and its forces are only those within the cell. By the forces that set off that motion, the phonons' mean energy is 83 meV, and so the Huang–Rhys factor is 12. That makes the band 0.69 eV wide at half its height in the cold, and 0.71 eV at 300 K. The two states' parabolas cross 6.1 eV up, which is the classical barrier to capture without light. Any error in HSE06's gap passes into these energies.", "At a charge of +4, +3, +2, +1 and 0 at least one starting structure didn't settle, or rearranged the whole cell, and is left out. At a charge of 0 or above, the vacancy's holes can bond the anions around it in many ways. So further starting structures brought those anions together, or moved one towards the empty site. The most promising new structures, if any, were also relaxed in r²SCAN, and count where it finds them clearly lower. A still lower one isn't ruled out. Not every starting structure settled in the search for a distortion that traps a hole at a charge of −2, so a lower state at a charge of −1 may have been missed. (+2/0) lies inside r²SCAN's own valence band, and is in the gap only if it really stays put while that edge moves to HSE06's.", "These further numbers aren't settled. Another state at a charge of +4 isn't counted, since the whole cell rearranged. If it is counted, then by r²SCAN's own states, at +4, +3, +2, +1, 0, −1 and −2, (+4/+2) lies 0.47 eV above the valence-band top. At a charge of −1 the search for a trapped hole found one that is bound by 2.85 eV, but without the hole that structure relaxes in PBEsol to 0.14 eV below the counted one at −2. The distortion that traps the hole costs 1.99 eV, so that its light would peak at 3.00 eV."], "on_the_method": {"known_error": "This sort of defect wasn't checked systematically, but donors' levels deeper than 0.1 eV were 0.4 eV from measured ones on average, and anion vacancies' 0.6 eV; formation energies were 0.5 eV off for Schottky and Frenkel pairs, nearly all in halides, and a like calculation of neutral oxygen vacancies was 0.8 eV off."}}, "run_times": {"this_property": ["Our DFT code, r²SCAN single point (36 atoms, 3×3×3 k-mesh): 6 s on 4 vCPUs (AMD EPYC).", "Our DFT code, HSE06 single point with band energies (36 atoms, 3×3×3 k-mesh, bands at 1 k-point): 85 s on 16 vCPUs (AMD EPYC).", "Our DFT code, r²SCAN single point with band energies (36 atoms, 4×4×4 k-mesh, bands at 4 k-points): 7 s on 16 vCPUs (AMD EPYC).", "Our DFT code, r²SCAN DFPT Γ-point phonons, permittivity and Born charges with their ground state (36 atoms, 3×3×3 k-mesh, further k-points of its own for the field's response): 94 s on 16 vCPUs (AMD EPYC).", "pydefect, finite-size charge corrections, 56 runs: 2 to 6 s each on 4 vCPUs, summing to 2.4 min.", "Its runs, timed or not, include those on the perfect crystal, and any on an element, but not those behind its hull of competing phases."]}}